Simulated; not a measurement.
{"formula": "CsBi3Se5", "space_group": "Pnma", "property": "refractive index and optical absorption", "method": {"name": "r²SCAN+rVV10 by independent particles, moved to HSE06's gap, without excitons, local fields, phonons or spin–orbit coupling", "program": "dft", "known_error": "In our tests on 54 crystals with direct gaps over 1.2 eV, it missed the refractive index measured below the gap by 3% on average, while Abbe numbers were about a quarter too high, and absorption near the edge was often only half the measured."}, "notes": ["If p, d or f levels of Bi form a band edge, spin–orbit coupling mixes them, which can brighten a weak or forbidden transition, though not one that parity forbids, and can shrink the spread between polarisations.", "The onsets share the error of HSE06's gap. In our tests on 56 compounds of Tl, Pb or Bi, HSE06 without spin–orbit coupling missed the measured gap by 0.5 eV on average, and was usually too wide.", "Coordinates of k are in the reciprocal axes of the conventional cell.", "The remaining notes are on the crystal's structure and ground state.", "Without spin–orbit coupling, the gap in r²SCAN+rVV10 of a compound of Pb, Bi or Po can be far wider than the real one, as it is in PbTe and Bi₂Te₃.", "With spin–orbit coupling a gap in r²SCAN+rVV10 is usually too narrow, so it needn't be nearer the real one than the gap without."], "caution": "Some of these results are doubtful; see the notes after them.", "structure": {"cell": {"a": 22.584, "b": 4.148, "c": 12.421}, "sites": [["Cs", "4c", 0.2124, 0.25, 0.0108], ["Bi", "4c", 0.0252, 0.25, 0.1369], ["Bi", "4c", 0.1237, 0.25, 0.6968], ["Bi", "4c", 0.4254, 0.25, 0.9078], ["Se", "4c", 0.0623, 0.25, 0.9151], ["Se", "4c", 0.1558, 0.25, 0.4733], ["Se", "4c", 0.3004, 0.25, 0.2541], ["Se", "4c", 0.387, 0.25, 0.695], ["Se", "4c", 0.4805, 0.25, 0.1392]], "relaxed_in": "r²SCAN+rVV10", "starting_structure": "a measured one from the Crystallography Open Database"}, "values": {"refractive_index_at_long_wavelengths": 3.4, "electronic_permittivity": 11.6, "refractive_index_at_589_nm": 4.41, "refractive_index_at_589_nm_by_polarisation": {"along a": 3.9, "along b": 4.35, "along c": 4.93}, "birefringence_at_long_wavelengths": 0.425, "birefringence_at_589_nm": 1.029, "abbe_number": null, "onset_of_direct_absorption_at_1_per_μm_eV": 1.64, "onset_above_band_gap_eV": 0.16, "onset_of_direct_absorption_at_10_per_μm_eV": 2.23, "direct_absorption_at_589_nm_per_μm": 6.8, "efficiency_of_an_ideal_solar_cell_0.5_μm_thick_by_direct_absorption_percent": 25.9}, "ground_state": {"method": "r²SCAN+rVV10", "program": "dft", "energy_above_hull_meV_per_atom": 0, "magnetic_order": "none"}, "notes_on_the_results": {"notes": ["Every transition is moved up by 0.25 eV, which makes the least direct gap 1.62 eV, as in HSE06. The band gap in HSE06 is 1.49 eV, and without phonons nothing is absorbed between the two.", "The transition across r²SCAN+rVV10's least direct gap, at a point near k = (0.24, 0.01, 0.48), is weak: its Kane energy 2|p|²/m is 0.63 eV, as a mean over polarisations (0.29 along a, 0.00 along b and 1.6 along c). Several states lie at each end, and the Kane energy is summed over those at one end. The first transition at that point whose mean Kane energy is 1 eV or more lies 0.07 eV higher.", "Some polarisation reaches 1 per μm at 1.62 eV, and at 2.10 eV all of them do, a spread of 0.47 eV. By axis, it is first reached at 1.68 eV along a, 2.10 eV along b and 1.62 eV along c.", "Up to 9 eV, the mean ε₂, smoothed by 0.1 eV, has a peak of 24 at 3.2 eV.", "Light of 589 nm lies above the direct gap, so the index there is the real part of a complex one, which we haven't tested and which can change fast with the wavelength. The mean index rises by 0.7684 from 656 to 486 nm, for an Abbe number of 4.4, which doesn't count, since the crystal absorbs at or near those wavelengths.", "Sunlight (AM1.5G) offers 29.5 mA/cm² above the band gap of 1.49 eV, of which a film 500 nm thick on a mirror, with no reflection at its front, absorbs 23.8 by direct transitions. With only the radiative loss of a perfect absorber with that gap, a film's efficiency would be 25.9%.", "Spin–orbit coupling, which is left out, narrows the least direct gap by 0.63 eV, and may move the onsets by as much. The absorption at 589 nm could then be much stronger. A solar cell's efficiency could be far from this one.", "The remaining notes are on the crystal's structure and ground state.", "The ground state's band edges weren't searched for again with spin–orbit coupling, so its gap with that may be too wide."]}, "run_times": {"this_property": ["HSE06 single point with band energies (36 atoms, 6 k-points, bands at 8 k-points): 85 s on 32 vCPUs (AMD EPYC).", "r²SCAN+rVV10 single point with independent-particle optics, 2 runs (36 atoms, 16 k-points): 79 s (1 k-point for the optics, 58 empty bands) and 30 min (200 empty bands, k·p interpolation between the k-points) on 16 vCPUs (Intel Xeon).", "Together these used 9.0 vCPU-hours."]}}